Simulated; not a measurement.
{"formula": "Cs2SnAs2S6", "space_group": "P-3m1", "property": "Mössbauer parameters", "of": {"nucleus": "119Sn"}, "method": {"name": "r²SCAN+rVV10", "program": "dft", "known_error": "In our tests its isomer shifts missed 27 measured ones by 0.12 mm/s on average, and its splittings were typically a quarter off, and too large for tin(II)."}, "notes": ["The parameters are for atoms at rest. Velocities are for the γ ray of 23.87 keV. The splitting has the sign of eQVzz, for the excited level's tabulated quadrupole moment Q of −132 mb (Stone, IAEA, INDC(NDS)-0833, 2021).", "The isomer shift is against CaSnO₃ or SnO₂, from the density at the nucleus by a straight line that is fitted to the measured shifts of 27 sites. How well it ranks similar crystals hasn't been tested.", "Spin–orbit coupling is left out, which can move the gradients at and beside Sn. In our tests it moved some heavy elements' by next to nothing, and Bi's in Bi₂Se₃ by over half."], "caution": "The crystal's structure or ground state is in some doubt; see the notes after the results.", "structure": {"cell": {"a": 6.781, "c": 7.789}, "sites": [["Cs", "2d", "1/3", "2/3", 0.3915], ["Sn", "1a", 0, 0, 0], ["As", "2d", "1/3", "2/3", 0.9299], ["S", "6i", 0.1676, 0.8324, 0.7856]], "relaxed_in": "r²SCAN+rVV10", "starting_structure": "a calculated one, made by putting other elements into a structure from the Materials Project or the Crystallography Open Database and relaxing it with the learned potential PET-OMat"}, "values": {"sites": {"Sn": {"isomer_shift_mm_per_s": 1.26, "quadrupole_splitting_mm_per_s": 0.13, "Vzz_1e21_V_per_m2": -1.62, "asymmetry": 0, "Vzz_axis": "along c"}}}, "ground_state": {"method": "r²SCAN+rVV10", "program": "dft", "energy_above_hull_meV_per_atom": 0, "magnetic_order": "none"}, "notes_on_the_results": {"notes": ["By Löwdin's projections, Sn's valence shell holds 1.20 s and 1.96 p electrons, of which the p orbital along the axis of Vzz holds 0.66 electrons, and the two across it 0.65 each on average. These counts move charge from anions to cations, so they compare only between sites with like neighbours, and to about 0.03 electron. In our tests an imbalance of under 0.2 electron followed the gradient poorly. In a few test crystals an s electron was worth about +3.6 mm/s of shift, and a p electron −0.4.", "The remaining notes are on the crystal's structure and ground state.", "The crystal's relaxation began in space group P-3 with 11 atoms in the primitive cell, and ended within 0.03 Å of the higher symmetry of space group P-3m1.", "At its size, the gap in r²SCAN+rVV10 is typically 20 to 40% too narrow, by our tests, and can be under half the real one."]}, "run_times": {"this_property": ["r²SCAN+rVV10 single point with electric field gradients (11 atoms, 150 k-points): 36 s on 4 vCPUs (Intel Xeon).", "r²SCAN+rVV10 single point (11 atoms, 150 k-points): 31 s on 4 vCPUs (Intel Xeon).", "Together these used 4.5 vCPU-minutes."]}}